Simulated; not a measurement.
{"formula": "Tl2SnS3", "space_group": "C2/m", "property": "effective masses", "method": {"name": "r²SCAN+rVV10 without spin–orbit coupling or phonons, as the bare bands' conductivity masses, averaged over each edge's carriers at 300 K", "program": "The DFT code and BoltzTraP2 26.3.1", "known_error": "Without spin–orbit coupling, masses in compounds of Tl, Pb, Bi, Po or At can be far off, and in our tests on two lead chalcogenides were about four times the measured ones or more."}, "notes": ["A carrier's mass is the harmonic mean over directions.", "The distance to the next band is the least at one k-point, among the states within 0.1 eV of the edge.", "Spin–orbit coupling on its heavy atoms can change the masses markedly.", "Coordinates of k are in the reciprocal axes of the conventional cell.", "The remaining notes are on the crystal's structure and ground state.", "A real form can lie above another if it is made at high pressure or temperature. DFT can also misrank two forms, as r²SCAN puts rutile above anatase, and hcp Co above bcc.", "Without spin–orbit coupling, a narrow gap in r²SCAN+rVV10 of a compound of Sb, Te, Hg or Tl can be too wide as well as too narrow.", "With spin–orbit coupling a gap in r²SCAN+rVV10 is usually too narrow, so it needn't be nearer the real one than the gap without."], "caution": "The crystal's structure or ground state is in some doubt; see the notes after the results.", "values": {"electron_mass_mₑ": 0.38, "electron_masses_by_direction_mₑ": {"along b": 0.27, "at 9° from c": 0.38, "at 9° from the normal to the bc plane": 0.59}, "electron_density_of_states_mass_mₑ": 0.8, "effective_density_of_conduction_states_at_300_K_per_cm3": 1.8e+19, "conduction_bottom_at": "zone-boundary point k = (0.5, 0.5, 0)", "distance_to_the_next_conduction_band_eV": 0.1, "hole_mass_mₑ": 0.36, "hole_masses_by_direction_mₑ": {"at 7° from a": 0.19, "along b": 0.51, "at 7° from the normal to the ab plane": 0.87}, "hole_density_of_states_mass_mₑ": 0.42, "effective_density_of_valence_states_at_300_K_per_cm3": 6.7e+18, "valence_top_at": "Γ", "distance_to_the_next_valence_band_eV": 0.51}, "structure": {"cell": {"a": 22.97, "b": 3.851, "c": 7.376, "beta": 93.69}, "sites": [["Tl", "4i", 0.0076, 0, 0.2535], ["Tl", "4i", 0.1614, 0, 0.7854], ["Sn", "4i", 0.3496, 0, 0.7224], ["S", "4i", 0.2172, 0, 0.2815], ["S", "4i", 0.4099, 0, 0.4742], ["S", "4i", 0.4139, 0, 0.9874]], "relaxed_in": "r²SCAN+rVV10", "starting_structure": "a measured one from the Crystallography Open Database"}, "ground_state": {"method": "r²SCAN+rVV10", "program": "dft", "energy_above_hull_meV_per_atom": 18, "magnetic_order": "none"}, "notes_on_the_results": {"notes": ["The remaining notes are on the crystal's structure and ground state.", "The crystal lies 18 meV per atom above another structure of this formula, one from our own calculations in space group Pnma."]}, "run_times": {"this_property": ["r²SCAN+rVV10 single point with band energies, 5 runs (12 atoms, 36 k-points): from 10 s (bands at 59 k-points) to 16 s (bands at 320 k-points) on 16 vCPUs (AMD EPYC), summing to 69 s.", "BoltzTraP2, band interpolation and Boltzmann transport (12 atoms, 4 bands, 549 irreducible k-points): 5 s on 4 vCPUs (AMD EPYC).", "Together these used 19 vCPU-minutes."]}}